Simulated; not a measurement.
{"formula": "Pb3FeF9·H2O", "space_group": "P-1", "property": "electronic permittivity and Born charges", "method": {"name": "HSE06 perturbation theory, with the ions held, on the structure from r²SCAN+U (U = 2.5 eV on Fe), in its magnetic order", "program": "dft", "known_error": "In our tests of HSE06 on 15 magnetic insulators, beside four in which it gave no value or didn't finish, the electronic permittivity was typically 6% from the measured one, and no crystal's mean error was much over 10%, except in two compounds of Eu, whose values were 20 and 51% too high, but no tested crystal was molecular or hydrogen-bonded."}, "notes": ["The indices and the reflectance, at normal incidence, hold well below the gap and above the vibrations, and the polarisability is by Clausius and Mossotti's relation. A single permittivity is a mean over directions, and the single index and the reflectance follow from the mean electronic permittivity. The principal indices are listed lowest first, and the birefringence is their spread.", "Tensors have x along a and y in the plane of a and b, and a Born tensor is that of the atom at its site's listed position, with a row for each direction of the field. An element's sites are numbered in the structure's order.", "The structure's stability wasn't tested in HSE06.", "The values leave out spin–orbit coupling.", "The remaining notes are on the crystal's structure and ground state.", "In our tests on five chlorides and bromides, the gap in r²SCAN with a U was up to 1.5 eV too narrow. We have tested no fluoride, whose gap may be several eV too narrow.", "r²SCAN+U can choose the wrong magnetic order, or give one to a crystal that really has none."], "structure": {"cell": {"a": 5.738, "b": 5.906, "c": 12.831, "alpha": 98.15, "beta": 95.46, "gamma": 90.72}, "sites": [["Pb", "2i", 0.1959, 0.3894, 0.1385], ["Pb", "2i", 0.2103, 0.9913, 0.3865], ["Pb", "2i", 0.2984, 0.5488, 0.6166], ["Fe", "2i", 0.2895, 0.1123, 0.8115], ["O", "2i", 0.164, 0.7267, 0.0136], ["H", "2i", 0.1226, 0.8491, 0.0678], ["H", "2i", 0.3256, 0.7588, 1.0017], ["F", "2i", -0.0126, 0.7415, 0.4928], ["F", "2i", 0.0181, 0.0199, 0.1712], ["F", "2i", 0.1046, 0.3741, 0.7746], ["F", "2i", 0.2694, 0.3616, 0.3287], ["F", "2i", 0.2312, 0.9837, 0.6604], ["F", "2i", 0.353, 0.2338, 0.9567], ["F", "2i", 0.4427, 0.7315, 0.2302], ["F", "2i", 0.4378, 0.8292, 0.828], ["F", "2i", 0.4937, 0.7466, 0.491]], "relaxed_in": "r²SCAN+U (U = 2.5 eV on Fe)", "starting_structure": "a measured one from the Crystallography Open Database"}, "values": {"electronic_permittivity": 2.97, "refractive_index": 1.72, "principal_refractive_indices": [1.714, 1.725, 1.733], "birefringence": 0.019, "reflectance_below_the_gap": 0.071, "electronic_polarisability_Å3_per_formula_unit": 20.3, "electronic_permittivity_tensor": [[2.96, -0.01, 0.02], [-0.01, 3.0, 0], [0.02, 0, 2.95]], "born_charges_e": [{"site": "Pb1", "mean": 3.32, "tensor": [[2.99, -0.07, 0.21], [-0.27, 3.29, -0.13], [0.15, -0.1, 3.69]]}, {"site": "Pb2", "mean": 3.15, "tensor": [[3.22, 0.01, -0.03], [-0.06, 3.33, -0.12], [0.02, -0.19, 2.9]]}, {"site": "Pb3", "mean": 3.17, "tensor": [[3.26, 0.12, 0.01], [0.21, 3.32, 0.11], [0.03, 0.16, 2.92]]}, {"site": "Fe", "mean": 3.66, "tensor": [[3.62, -0.12, 0.09], [0.16, 3.71, 0.08], [0.01, 0.05, 3.65]]}, {"site": "O", "mean": -1.19, "tensor": [[-1.1, 0.04, -0.13], [0.04, -1.15, 0.24], [-0.23, 0.19, -1.33]]}, {"site": "H1", "mean": 0.57, "tensor": [[0.42, -0.17, -0.22], [-0.22, 0.57, 0.27], [-0.25, 0.22, 0.72]]}, {"site": "H2", "mean": 0.53, "tensor": [[0.83, 0.02, -0.05], [0.09, 0.35, -0.08], [0.05, -0.06, 0.42]]}, {"site": "F1", "mean": -1.57, "tensor": [[-1.59, -0.08, 0.01], [-0.15, -1.64, -0.12], [0.06, -0.15, -1.5]]}, {"site": "F2", "mean": -1.41, "tensor": [[-1.53, -0.54, 0.14], [-0.54, -1.54, 0.06], [0.17, 0.12, -1.17]]}, {"site": "F3", "mean": -1.47, "tensor": [[-1.53, 0.52, 0.33], [0.53, -1.69, 0.09], [0.31, 0.11, -1.19]]}, {"site": "F4", "mean": -1.55, "tensor": [[-1.45, -0.31, -0.22], [-0.26, -1.54, 0.41], [-0.25, 0.48, -1.67]]}, {"site": "F5", "mean": -1.46, "tensor": [[-1.46, 0.19, -0.22], [0.13, -1.39, -0.35], [-0.21, -0.37, -1.52]]}, {"site": "F6", "mean": -1.35, "tensor": [[-1.07, 0.04, 0.12], [-0.01, -0.77, -0.38], [0.09, -0.35, -2.21]]}, {"site": "F7", "mean": -1.45, "tensor": [[-1.65, -0.52, 0.1], [-0.49, -1.5, -0.14], [0.11, -0.16, -1.19]]}, {"site": "F8", "mean": -1.37, "tensor": [[-1.44, 0.8, -0.19], [0.69, -1.7, 0.08], [-0.16, 0.04, -0.98]]}, {"site": "F9", "mean": -1.58, "tensor": [[-1.54, 0.07, 0.05], [0.13, -1.66, 0.01], [0.08, 0.01, -1.54]]}]}, "ground_state": {"method": "r²SCAN+U", "program": "dft", "energy_above_hull_meV_per_atom": 0, "magnetic_order": "antiferromagnetic"}, "run_times": {"this_property": ["HSE06 single point (64 atoms, 4 k-points, spin-polarised): 1.9 min on 16 vCPUs (Intel Xeon).", "HSE06 DFPT permittivity and Born charges with their ground state (64 atoms, 4 k-points, further k-points of its own for the field's response, spin-polarised): 35 min on 32 vCPUs (Intel Xeon).", "Together these used 19 vCPU-hours."]}}